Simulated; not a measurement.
{"formula": "Y11Mg9Cu4", "space_group": "Cmmm", "property": "orbital make-up of the electronic states", "method": {"name": "r²SCAN, with Löwdin's projections of the states", "program": "our DFT code", "known_error": "In our tests on 61 crystals, our DFT code and VASP agreed within 0.05 eV on a centre and 1 point on a share nine times in ten, but another choice of orbitals often changes a share by 10 to 60% of itself, and typically moves a centre by 0.1 eV, or by 0.3 for an early metal's d and 0.7 for a metal's p."}, "notes": ["Our DFT code projects the states on free atoms' orbitals, made orthogonal by Löwdin's method, and our own script averages over energy, so counts and shares are approximate.", "A shell's centre is the mean energy of the middle 80% of its filled states, over all its element's atoms, and its marks are the means around their 10% and 90% points. Its count includes its share of the bonds, so a formally empty shell has one too.", "Energies are from the Fermi level, and states are counted down to −12 eV, or −17 for Y 4d. A shell may have gaps between its marks, so its centre is a mean and needn't be a level. Weight in a distant band can pull a mark far out, and the centre too.", "Densities of states are of both spins, and are converged to about 5%, except beside narrow peaks and in dips. Those at the Fermi level are averaged over about 0.1 eV, so beside a steep edge they take in its tail.", "The rest of the states lies in shells that aren't named, such as most elements' outer s, or in no orbital, as between the atoms. Most metals' empty p shells aren't projected on, so their neighbours' counts and shares take in part of that weight.", "The d shell of Y is wide enough to take in part of the neighbours' states, so its weight in the filled states and at the Fermi level can be too high."], "caution": "The crystal's structure or ground state is in some doubt; see the notes after the results.", "structure": {"cell": {"a": 14.814, "b": 22.359, "c": 3.646}, "sites": [["Y", "2a", 0, 0, 0], ["Y", "4g", 0.3075, 0, 0], ["Y", "4i", 0, 0.1569, 0], ["Y", "4i", 0, 0.3701, 0], ["Y", "8p", 0.2497, 0.1679, 0], ["Mg", "2c", 0.5, 0, 0.5], ["Mg", "8q", 0.1056, 0.259, 0.5], ["Mg", "8q", 0.1466, 0.071, 0.5], ["Cu", "8q", 0.1472, 0.4018, 0.5]], "relaxed_in": "r²SCAN", "starting_structure": "a calculated one from the Alexandria database"}, "values": {"filled_shells": {"Y 4d": {"electrons_per_atom": 2.4, "centre_eV": -1.31, "lower_mark_eV": -3.4, "upper_mark_eV": -0.2}, "Cu 3d": {"electrons_per_atom": 9.7, "centre_eV": -3.37, "lower_mark_eV": -3.6, "upper_mark_eV": -3.0}}, "states_at_the_fermi_level_per_eV_per_atom": 0.83, "mean_states_per_eV_per_atom_in_ranges_from_the_fermi_level": {"−1.5 to 0 eV": 0.72, "−0.3 to 0 eV": 0.97, "0 to 0.3 eV": 0.73, "0 to 1.5 eV": 0.73}, "shares_at_the_fermi_level_percent": {"Y 4d": 68, "Cu 3d": 1, "the rest": 31}, "states_at_the_fermi_level_per_eV_per_atom_of_its_element": {"Y 4d": 1.24, "Cu 3d": 0.056}}, "ground_state": {"method": "r²SCAN", "program": "our DFT code", "energy_above_hull_meV_per_atom": 6, "magnetic_order": "antiferromagnetic", "kind_of_order_is_decided_in_this_method": false}, "notes_on_the_results": {"notes": ["Within 1.5 eV of the Fermi level the density of states, per eV and atom and averaged over about 0.1 eV, is highest (0.99) at −0.10 eV. Within 1.5 eV of the Fermi level it is lowest (0.38) at the lower end of that range.", "The remaining notes are on the crystal's structure and ground state.", "The magnetic order is undecided, since the lowest states are too close to rank with confidence. DFT often gives a metal weak moments that the real one lacks, so this one's may not be real."]}, "run_times": {"this_property": ["Our DFT code, r²SCAN single point with density of states (48 atoms, 90 k-points, 270-point k-mesh for the density of states, spin-polarised): 45 min on 16 vCPUs (Intel Xeon)."]}}